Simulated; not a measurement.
{"series": "Ions by the loss of O from CrO(OH)ₙ, in the gas", "what_changes": "the number of OH ligands, n", "about": "These values are gathered from the members' own records, and the series may have further members that aren't given here. A pair of members is compared in the methods that have both. The methods disagree on it if two put it in opposite orders, each by more than any stated margin, and it's otherwise too close to tell if one is within that margin. Signs are counted likewise. A percentage is null where the mean size is within the margin. Agreement between methods doesn't show that they're right.", "quantities": [{"quantity": "the threshold at 0 K of dissociative attachment, with the electron on what is lost, in eV", "methods_and_checks": ["A threshold is the least energy that an electron has to bring for the parts at rest, with no barrier or resonance calculated, and a negative one means that the step gives out energy. Single points in PySCF, in a triple-zeta basis with diffuse functions (quadruple zeta for CCSD(T)), on ωB97X-D3(BJ) structures, with a shared spin–orbit shift and, unless the value is vertical, zero-point energy. A member may never have been made. Each ion has the lowest form that any start reached. Other isomers weren't searched for, and may lie lower. Thresholds of attachment aren't checked against measurements."], "members": [{"member": "e⁻ + CrO → Cr + O⁻", "note": "ωB97M-V is 0.45 eV from CCSD(T) for this value, so the main value is unsure. CCSD(T) is unsure, since its triples move it by 0.61 eV for this value. Its own record has more doubts.", "ωB97M-V": 2.74, "PBE0-D3(BJ)": 2.76, "r²SCAN-D4": 3.18, "B2GP-PLYP-D3(BJ)": 2.58, "CCSD(T)": 3.19}, {"member": "e⁻ + CrO(OH) → Cr(OH) + O⁻", "note": "ωB97M-V is 0.63 eV from CCSD(T) for this value, so the main value is unsure. CCSD(T) is unsure, since its triples move it by 0.81 eV for this value.", "ωB97M-V": 3.62, "PBE0-D3(BJ)": 3.68, "r²SCAN-D4": 4.13, "B2GP-PLYP-D3(BJ)": 4.04, "CCSD(T)": 4.25}], "agreement": {"margin": 0.05, "all methods": {"on_each_member's_sign": {"agree": 2, "disagree": 0}, "on_each_pair's_order": {"agree": 1, "disagree": 0}}, "PBE0-D3(BJ) against ωB97M-V": {"on_each_member's_sign": {"agree": 2, "disagree": 0}, "on_each_pair's_order": {"agree": 1, "disagree": 0}, "mean_difference": 0.04, "mean_absolute_difference_as_percent_of_the_mean_size": 1.3, "mean_absolute_difference_in_changes_between_members_as_percent_of_their_mean_size": 4.5}, "r²SCAN-D4 against ωB97M-V": {"on_each_member's_sign": {"agree": 2, "disagree": 0}, "on_each_pair's_order": {"agree": 1, "disagree": 0}, "mean_difference": 0.475, "mean_absolute_difference_as_percent_of_the_mean_size": 14.9, "mean_absolute_difference_in_changes_between_members_as_percent_of_their_mean_size": 8.0}, "B2GP-PLYP-D3(BJ) against ωB97M-V": {"on_each_member's_sign": {"agree": 2, "disagree": 0}, "on_each_pair's_order": {"agree": 1, "disagree": 0}, "mean_difference": 0.13, "mean_absolute_difference_as_percent_of_the_mean_size": 9.1, "mean_absolute_difference_in_changes_between_members_as_percent_of_their_mean_size": 65.9}, "CCSD(T) against ωB97M-V": {"on_each_member's_sign": {"agree": 2, "disagree": 0}, "on_each_pair's_order": {"agree": 1, "disagree": 0}, "mean_difference": 0.54, "mean_absolute_difference_as_percent_of_the_mean_size": 17.0, "mean_absolute_difference_in_changes_between_members_as_percent_of_their_mean_size": 20.5}}}, {"quantity": "the threshold at 0 K of dissociative ionisation, in eV", "methods_and_checks": ["A threshold is the least energy that an electron has to bring for the parts at rest, with no barrier or resonance calculated, and a negative one means that the step gives out energy. Single points in PySCF, in a triple-zeta basis with diffuse functions (quadruple zeta for CCSD(T)), on ωB97X-D3(BJ) structures, with a shared spin–orbit shift and, unless the value is vertical, zero-point energy. A member may never have been made. Each ion has the lowest form that any start reached. Other isomers weren't searched for, and may lie lower. The check that follows covers only the members that are marked as within it. On 16 measured thresholds of dissociative ionisation (of halomethanes, three hydrides and three carbonyls), ωB97M-V is off by a mean of 0.25 eV (2.1%), which passes the limit of 3% that was set beforehand, as do its trends."], "members": [{"member": "e⁻ + CrO → Cr⁺ + O + 2 e⁻", "note": "ωB97M-V is 0.38 eV from CCSD(T) for this value, so the main value is unsure. CCSD(T) is unsure, since its triples move it by 0.87 eV for this value. Its own record has more doubts.", "ωB97M-V": 10.98, "PBE0-D3(BJ)": 11.2, "r²SCAN-D4": 12.04, "B2GP-PLYP-D3(BJ)": 10.72, "CCSD(T)": 11.36}, {"member": "e⁻ + CrO(OH) → Cr(OH)⁺ + O + 2 e⁻", "note": "ωB97M-V is 0.61 eV from CCSD(T) for this value, so the main value is unsure. CCSD(T) is unsure, since its triples move it by 1.01 eV for this value.", "ωB97M-V": 12.58, "PBE0-D3(BJ)": 12.7, "r²SCAN-D4": 13.46, "B2GP-PLYP-D3(BJ)": 12.89, "CCSD(T)": 13.19}], "agreement": {"margin": 0.05, "all methods": {"on_each_member's_sign": {"agree": 2, "disagree": 0}, "on_each_pair's_order": {"agree": 1, "disagree": 0}}, "PBE0-D3(BJ) against ωB97M-V": {"on_each_member's_sign": {"agree": 2, "disagree": 0}, "on_each_pair's_order": {"agree": 1, "disagree": 0}, "mean_difference": 0.17, "mean_absolute_difference_as_percent_of_the_mean_size": 1.4, "mean_absolute_difference_in_changes_between_members_as_percent_of_their_mean_size": 6.2}, "r²SCAN-D4 against ωB97M-V": {"on_each_member's_sign": {"agree": 2, "disagree": 0}, "on_each_pair's_order": {"agree": 1, "disagree": 0}, "mean_difference": 0.97, "mean_absolute_difference_as_percent_of_the_mean_size": 8.2, "mean_absolute_difference_in_changes_between_members_as_percent_of_their_mean_size": 11.2}, "B2GP-PLYP-D3(BJ) against ωB97M-V": {"on_each_member's_sign": {"agree": 2, "disagree": 0}, "on_each_pair's_order": {"agree": 1, "disagree": 0}, "mean_difference": 0.025, "mean_absolute_difference_as_percent_of_the_mean_size": 2.4, "mean_absolute_difference_in_changes_between_members_as_percent_of_their_mean_size": 35.6}, "CCSD(T) against ωB97M-V": {"on_each_member's_sign": {"agree": 2, "disagree": 0}, "on_each_pair's_order": {"agree": 1, "disagree": 0}, "mean_difference": 0.495, "mean_absolute_difference_as_percent_of_the_mean_size": 4.2, "mean_absolute_difference_in_changes_between_members_as_percent_of_their_mean_size": 14.4}}}, {"quantity": "the threshold at 0 K of dissociative attachment, with the electron on what remains, in eV", "methods_and_checks": ["A threshold is the least energy that an electron has to bring for the parts at rest, with no barrier or resonance calculated, and a negative one means that the step gives out energy. Single points in PySCF, in a triple-zeta basis with diffuse functions (quadruple zeta for CCSD(T)), on ωB97X-D3(BJ) structures, with a shared spin–orbit shift and, unless the value is vertical, zero-point energy. A member may never have been made. Each ion has the lowest form that any start reached. Other isomers weren't searched for, and may lie lower. Thresholds of attachment aren't checked against measurements."], "members": [{"member": "e⁻ + CrO → Cr⁻ + O", "note": "CCSD(T) is unsure, since its triples move it by 0.61 eV for this value. In the reference determinant of B2GP-PLYP-D3(BJ), CrO is a mixture of spins (⟨S²⟩ is 6.56, against 6.00 for a pure quintet), which makes B2GP-PLYP-D3(BJ) less sure.", "ωB97M-V": 3.65, "PBE0-D3(BJ)": 3.81, "r²SCAN-D4": 4.35, "B2GP-PLYP-D3(BJ)": 3.49, "CCSD(T)": 3.95}, {"member": "e⁻ + CrO(OH) → Cr(OH)⁻ + O", "note": "ωB97M-V is 0.50 eV from CCSD(T) for this value, so the main value is unsure. CCSD(T) is unsure, since its triples move it by 0.86 eV for this value.", "ωB97M-V": 4.34, "PBE0-D3(BJ)": 4.47, "r²SCAN-D4": 5.09, "B2GP-PLYP-D3(BJ)": 4.72, "CCSD(T)": 4.84}], "agreement": {"margin": 0.05, "all methods": {"on_each_member's_sign": {"agree": 2, "disagree": 0}, "on_each_pair's_order": {"agree": 1, "disagree": 0}}, "PBE0-D3(BJ) against ωB97M-V": {"on_each_member's_sign": {"agree": 2, "disagree": 0}, "on_each_pair's_order": {"agree": 1, "disagree": 0}, "mean_difference": 0.145, "mean_absolute_difference_as_percent_of_the_mean_size": 3.6, "mean_absolute_difference_in_changes_between_members_as_percent_of_their_mean_size": 4.3}, "r²SCAN-D4 against ωB97M-V": {"on_each_member's_sign": {"agree": 2, "disagree": 0}, "on_each_pair's_order": {"agree": 1, "disagree": 0}, "mean_difference": 0.725, "mean_absolute_difference_as_percent_of_the_mean_size": 18.1, "mean_absolute_difference_in_changes_between_members_as_percent_of_their_mean_size": 7.2}, "B2GP-PLYP-D3(BJ) against ωB97M-V": {"on_each_member's_sign": {"agree": 2, "disagree": 0}, "on_each_pair's_order": {"agree": 1, "disagree": 0}, "mean_difference": 0.11, "mean_absolute_difference_as_percent_of_the_mean_size": 6.8, "mean_absolute_difference_in_changes_between_members_as_percent_of_their_mean_size": 78.3}, "CCSD(T) against ωB97M-V": {"on_each_member's_sign": {"agree": 2, "disagree": 0}, "on_each_pair's_order": {"agree": 1, "disagree": 0}, "mean_difference": 0.4, "mean_absolute_difference_as_percent_of_the_mean_size": 10.0, "mean_absolute_difference_in_changes_between_members_as_percent_of_their_mean_size": 29.0}}}]}